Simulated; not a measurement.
{"subject": "Diffusion of one Ag adatom on Ni(111) under 1.5% of biaxial tension", "series": ["Adatoms on Ni(111) under 1.5% of biaxial tension, in which the adatom changes", "Ag adatoms on Ni(111), under strain, in which the biaxial strain changes"], "substrate": "The cell has Ni₆₄ and one adatom, in 10.20 × 10.20 Å at 60°, and is 22.0 Å high. It was cut from the fcc crystal (a = 3.554 Å in RPBE), with close-packed rows along x, and its lowest 32 atoms are held. In RPBE the slab's moments of over 0.3 μB are all parallel. The clean slab was relaxed in each semilocal method, also from one random shake, which found nothing lower by over 0.02 eV. No other reconstruction was tried, whatever the real face does.", "method": {"RPBE": "Plane-wave PAW in the DFT code, with a cutoff of 420 eV (the middle of a smooth one), 3 × 3 k-points centred on Γ, Gaussian smearing of 0.15 eV extrapolated to zero, and a dipole correction. Spin is collinear, with a free moment. Each site and saddle is converged to 0.03 eV/Å on DFT's own forces, and each saddle's DFT curvature along its path is negative or nearly zero, unless a doubt says otherwise. Forces had an SCF tolerance of 1e-6 eV an atom, which is looser than the default. Each energy had the default, and the program's search for lower electronic states. In a magnetic slab that search keeps the order of the slab's moments.", "r²SCAN+rVV10": "Converged in the same way at its own lattice constant (-2.5%), with a cutoff of 510 eV. Its points began at RPBE's, and it had no search of its own for other sites or paths.", "search": "The learned potential PET-OMat-S v1.0.0, corrected to this case's 9 RPBE points, proposed the structures. From 6 unlike places it found 2 sites and traced 1 path between sites, and 4 exchanges with one surface atom, of which DFT followed the lowest if it came within about 0.6 eV of the hops. Every energy here is DFT's, but which sites a saddle joins, and the stability of each point in other directions, rest on that corrected potential. An exchange that DFT didn't follow can still end far below the adatom's lowest site.", "left_out": "The energies have no zero-point or thermal part, and no spin–orbit coupling. The cell is neutral, and the surface has no defects but those named."}, "known_errors": ["No measurement on a strained, capped, alloyed or partly covered metal was compared. Against 87 measured barriers on flat faces, mostly of metals, r²SCAN+rVV10's median error is 26% (0.08 eV), more often too high than too low, which misses our mark of 20%. Between cases that share an adatom or a substrate and differ by over 0.1 eV, it has the right order in 169 of 186 pairs, with a mean error of 47% of the mean difference. The measurements have errors too, and those of different laboratories sometimes differ severalfold. On the 67 that all three have, the median errors are 25% in r²SCAN+rVV10, 26% in PBEsol and 19% in RPBE.", "Against 26 measured adsorption energies of metal atoms, nearly all on metals, r²SCAN+rVV10's median error is 26% (0.53 eV; always guessing the measured median gives 15%), and it binds too strongly in 21. That misses our mark of 10%.", "A harder search from other starts, begun on another potential, was made for 24 random cases of this sort. It changed none of 31 barriers by over 0.03 eV, and 2 more had a value in only one of the searches. Rearranged structures are only met by chance, and it met one over 0.1 eV below the usual search's lowest in 1 of those cases. In one its lowest site was 1.6 eV (20%) higher.", "In 15 random cases on flat metals, two more layers with a finer k-mesh and more vacuum changed barriers by a mean of 0.01 eV (2% of their mean size) and at most 0.03 eV, and adsorption energies by a mean of 0.04 eV (1% or less of their mean size) and at most 0.14 eV. In 1 case the larger cell gave no barrier. In one more the two cells' lowest sites were unlike structures, 2.8 eV apart.", "In 11 random cases on flat metals, a wider cell changed barriers by a mean of 0.01 eV (3% of their mean size) and at most 0.07 eV, and adsorption energies by a mean of 0.04 eV (1% of their mean size) and at most 0.11 eV. In one more the two cells' lowest sites were unlike structures, 1.1 eV apart."], "meanings": "An adsorption energy is from the clean slab and the free atom, and is negative where the atom binds. A barrier for hopping is the highest saddle on the lowest route that was found from the adatom's lowest site to a copy of it, less that site's energy. A structure counts as rearranged, and not as a site, if an atom of the slab has left its place, or if the adatom lies over 2 Å below where it would touch the slab from above (by covalent radii).", "energies_eV": {"barrier for hopping, in the easiest direction": {"RPBE": 0.047, "r²SCAN+rVV10": 0.063}, "adsorption energy": {"RPBE": -1.98, "r²SCAN+rVV10": -2.824}}, "rates_per_second": {"about": "At 25, 100, 250 and 400 °C, for crossing one copy of that saddle from the site that its barrier counts from, by transition-state theory with no tunnelling or recrossing. Every method takes RPBE's prefactors, which treat the adatom alone, on a held slab, as a quantum harmonic oscillator. The prefactors haven't been checked against measurements, and an error of 0.1 eV in a barrier changes a rate 49-fold at 25 °C and 5.6-fold at 400 °C.", "hopping, in the easiest direction": {"prefactor": "1.0e12, 1.0e12, 1.0e12, 1.0e12 (from vibrations of 1.4, 1.4 and 3.6 THz at the site, and 1.9 and 3.7 THz across the saddle)", "RPBE": "1.7e11, 2.4e11, 3.7e11, 4.7e11", "r²SCAN+rVV10": "9.0e10, 1.5e11, 2.6e11, 3.5e11"}}, "routes_in_RPBE": {"barrier for hopping, in the easiest direction": "Routes of this height span the whole plane. On the corrected potential one of them has 2 moves, of 1.5 and 1.5 Å, and advances by (1.3, 2.2) Å."}, "sites_and_saddles_in_RPBE": {"lowest site": {"place": "an fcc hollow (above no atom of the second layer)", "nearest_neighbours_A": "3 Ni at 2.63", "height_over_the_clean_slab's_outermost_atom_A": 2.16, "most_displaced_atom_of_the_slab": "Ni, by 0.03 Å", "adatom's_Bader_charge_e": 0.04, "adatom's_Hirshfeld_moment_muB_along_the_top_layer's": 0.0, "change_in_the_work_function_eV": -0.48, "atoms_around_the_adatom_A": "Ag 0.00 0.00 0.00; Ni -1.30 -0.75 -2.16; Ni 0.00 1.50 -2.16; Ni 1.31 -0.75 -2.16; Ni -2.55 1.47 -2.14; Ni 0.00 -2.94 -2.14; Ni 2.55 1.47 -2.14"}, "saddle of the hop": {"energy_over_the_lowest_site_eV": 0.047, "place": "a bridge", "nearest_neighbours_A": "2 Ni at 2.57, 1 Ni at 3.02, 1 Ni at 3.08", "height_over_the_clean_slab's_outermost_atom_A": 2.17, "most_displaced_atom_of_the_slab": "Ni, by 0.06 Å", "adatom's_Bader_charge_e": 0.04, "adatom's_Hirshfeld_moment_muB_along_the_top_layer's": 0.0, "change_in_the_work_function_eV": -0.48, "adatom's_rough_share_of_the_motion_along_the_path": 0.99, "atoms_around_the_adatom_A": "Ag 0.00 0.00 0.00; Ni -1.32 0.04 -2.20; Ni 1.33 0.03 -2.20; Ni 0.00 -2.15 -2.12; Ni 0.00 2.22 -2.13; Ni -2.56 -2.18 -2.16; Ni 2.56 -2.18 -2.16; Ni -2.55 2.25 -2.16; Ni 2.56 2.25 -2.16"}, "other site 1": {"energy_over_the_lowest_site_eV": 0.012, "place": "an hcp hollow (above an atom of the second layer)", "nearest_neighbours_A": "3 Ni at 2.63", "height_over_the_clean_slab's_outermost_atom_A": 2.17, "most_displaced_atom_of_the_slab": "Ni, by 0.02 Å", "adatom's_Bader_charge_e": 0.04, "adatom's_Hirshfeld_moment_muB_along_the_top_layer's": 0.0, "change_in_the_work_function_eV": -0.48, "atoms_around_the_adatom_A": "Ag 0.00 0.00 0.00; Ni -1.29 0.74 -2.17; Ni 1.30 0.74 -2.17; Ni 0.00 -1.50 -2.17; Ni 0.00 2.94 -2.16; Ni -2.55 -1.48 -2.16; Ni 2.55 -1.48 -2.16; Ni 0.00 0.00 -4.18"}}, "clean_surface": {"work_function_eV": {"RPBE": 4.81, "r²SCAN+rVV10": 4.9}, "top_layer's_d_band_centre_from_the_Fermi_level_eV": {"RPBE": {"Ni": -1.37}}, "largest_Hirshfeld_moment_of_an_atom_muB": {"RPBE": 0.71, "r²SCAN+rVV10": 0.85}}, "free_atom": {"moment_muB": {"RPBE": 1.0, "r²SCAN+rVV10": 1.0}}, "run_times": ["r²SCAN+rVV10 relaxation of a bulk metal in the DFT code (1 atoms): 9 s on 8 vCPUs (AMD EPYC).", "r²SCAN+rVV10 relaxation of a clean slab (64 atoms): 590 s on 16 vCPUs (AMD EPYC).", "RPBE relaxation of a bulk metal in the DFT code (1 atoms): 8 s on 8 vCPUs (AMD EPYC).", "RPBE relaxation of a clean slab, 2 runs (64 atoms): 48 to 397 s each on 16 vCPUs (AMD EPYC, Intel Xeon).", "search for sites and paths on the learned potential PET-OMat-S v1.0.0 (65 atoms): 71 s on 8 vCPUs (Intel Xeon).", "RPBE single points that steer the search in the DFT code, 3 runs (65 atoms): 12 to 19 s each on one H100.", "search for sites and paths on the learned potential PET-OMat-S v1.0.0, corrected to the DFT points so far, 2 runs (65 atoms): 80 to 194 s each on 8 vCPUs (AMD EPYC, Intel Xeon).", "RPBE points that settle a minimum, and its search for lower states, in the DFT code, 2 runs (65 atoms): 27 to 30 s each on one H100.", "RPBE points that settle a saddle, and its search for lower states, in the DFT code (65 atoms): 29 s on one H100.", "RPBE single point of a clean slab, with the search for lower states, in the DFT code (64 atoms): 233 s on 16 vCPUs (Intel Xeon).", "RPBE states of a free atom in the DFT code (1 atoms): 10 s on 8 vCPUs (AMD EPYC).", "RPBE single points for the adatom's vibrations in the DFT code, 2 runs (65 atoms): 24 to 27 s each on one H100.", "r²SCAN+rVV10 single point of a clean slab, with the search for lower states, in the DFT code (64 atoms): 931 s on 16 vCPUs (Intel Xeon).", "r²SCAN+rVV10 states of a free atom in the DFT code (1 atoms): 31 s on 8 vCPUs (AMD EPYC).", "r²SCAN+rVV10 points that settle a minimum, and its search for lower states, in the DFT code, 2 runs (65 atoms): 39 to 43 s each on one H100.", "r²SCAN+rVV10 points that settle a saddle, and its search for lower states, in the DFT code (65 atoms): 61 s on one H100."]}